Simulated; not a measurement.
{"formula": "BaMgInGe2", "space_group": "I-4m2", "property": "optical response and colour of a metal", "method": {"name": "r²SCAN", "program": "dft", "known_error": "In our tests on 21 metals, its reflectance near 633 nm missed the measured one by 4 percentage points in the median, but by 19 to 28 in copper, TiN and AuAl₂, and in an earlier test by 38 in VN."}, "notes": ["The spectrum is that of independent particles, without local fields or spin–orbit coupling. The free electrons' damping isn't calculated, but taken as 0.1 eV. The transitions between bands are smeared by 0.1 eV, and their lifetimes, which would smooth peaks and dips, are left out.", "A reflectance is a flat surface's at normal incidence, and the colour is that of its mirror reflection in daylight. They and ε are means over polarisations. The film is free-standing and has that mean ε, and the sunlight is AM1.5G. The sphere is far smaller than the wavelength, and a value for a range is a mean over photon energy.", "The lowest plasmon is taken as the first energy at which ε₁ rises through zero with an ε₂ under 2, or under 5 if that zero is sharp. The strongest peak of energy loss can lie far higher. Over 8 eV ε₁ often grazes zero, so the plasmon can be many eV wide, and another zero could have counted. Its energy hasn't been tested against measurement."], "values": {"unscreened_plasma_energy_of_free_electrons_eV": 4.05, "least_unscreened_plasma_energy_over_polarisations_eV": 2.82, "polarisation_of_plasmon_and_onset": "along c", "lowest_plasmon_eV": 11.55, "interband_onset_eV": null, "reflectance_percent": {"450 nm": 57, "550 nm": 53, "633 nm": 48, "650 nm": 47}, "permittivity_at_633_nm": {"ε1": 10, "ε2": 19}, "interband_ε2": {"0.5 eV": 29, "0.75 eV": 14, "1 eV": 13, "1.25 eV": 13, "1.5 eV": 14, "2 eV": 19, "3 eV": 16, "5 eV": 6.5}, "colour_CIELAB": {"L*": 77, "a*": -2, "b*": -5, "C*": 5}, "sunlight_absorbed_by_an_opaque_piece_percent": 49, "daylight_through_a_10_nm_film_percent": 21, "width_of_hyperbolic_range_eV": 0.0, "absorption_of_a_small_sphere_in_water_um2_per_um3": {"400 to 700 nm": 10, "700 to 1350 nm": 5.5}, "mean_interband_ε2_from_800_to_2500_nm": 15}, "structure": {"cell": {"a": 4.552, "c": 12.348}, "sites": [["Ba", "2a", 0, 0, 0], ["Mg", "2c", 0, 0.5, 0.25], ["In", "2d", 0, 0.5, 0.75], ["Ge", "4e", 0, 0, 0.386]], "relaxed_in": "r²SCAN", "starting_structure": "a calculated one from the Alexandria database"}, "ground_state": {"method": "r²SCAN", "program": "dft", "energy_above_hull_meV_per_atom": 21, "magnetic_order": "none"}, "notes_on_the_results": {"notes": ["The free electrons' plasma energy is 4.05 eV (2.8 across c and 5.8 along c). The plasmon is given for light polarised along c, where the crystal conducts best. That polarisation's ε₁ first rises through zero at 1.35 eV, but with an ε₂ of 21 that is too damped to count as a plasmon. The lowest zero that is sharp, or has little loss, is the plasmon at 11.55 eV.", "Up to 8 eV, the mean ε₂ of the transitions between bands has a local peak of 22 at 2.5 eV. For light polarised along c, the ε₂ of the transitions between bands is already over 1 at 0.3 eV, the lowest energy that is looked at, so no onset is given. A clear window, in which it stays under 1 just above the plasmon, is looked for only where the plasmon lies under 5 eV.", "At 633 nm, by axis, ε is 14 + 13i across c and 2.2 + 31i along c. Depending on the polarisation, it reflects 42% across c and 60% along c, a contrast of 17 points by the unrounded values.", "The absorption of a small sphere of it in water has no strong, clear peak between 0.5 and 5 eV, but rises to 77 μm² per μm³ by 5 eV. The sphere's plasmon needs ε₁ near −3.5 and a small ε₂.", "From 2.02 eV to 3.61 eV, ε₁ is negative for one polarisation and positive for another, and that is the widest of several such stretches. But to count as hyperbolic it has to be larger in size than ε₂ in both, and no such range is 0.05 eV wide. Within that stretch it comes nearest at 2.52 eV, where ε is 9.9 + 22i across c and −9.4 + 21i along c."]}, "run_times": {"this_property": ["r²SCAN single point with independent-particle optics (5 atoms, 512 k-points, 72 bands, k·p interpolation between the k-points): 49 s on 4 vCPUs (AMD EPYC)."]}}